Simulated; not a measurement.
{"formula": "YNiC2", "space_group": "Amm2", "property": "the elastic constants, and the bulk, shear and Young's moduli, in a hybrid", "method": {"name": "small strains in a hybrid, starting from the crystal as relaxed in HSEsol", "program": "dft", "run_in": "HSEsol", "as_run": ["The DFT code strained the relaxed crystal in HSEsol. Its stresses are corrected for a coarse k-mesh by runs of r²SCAN. r²SCAN has next to no gap there, so a second coarse mesh checks that correction."], "by_quantity": ["bulk modulus: HSEsol, Hill's mean"], "in_general": "The crystal is strained slightly along each independent direction, in the hybrid that relaxed it and its own magnetic order. Each cell's atoms are relaxed on a coarse k-mesh, and r²SCAN's change of stress on a fine one corrects for that, except in a magnetic or correlated insulator, or where a strain nearly closes r²SCAN's gap. The moduli are Hill's means at 0 K. The DFT code relaxes the crystal and each strained cell's atoms, and gives the stresses. Our own scripts combine them and fit the constants.", "caveats": ["Those differ slightly, which adds to the error of any difference between the runs, and can by itself fail a check."]}, "structure": {"cell": {"a": 3.552, "b": 4.445, "c": 5.942}, "sites": [["Y", "2a", 0, 0, 0], ["Ni", "2b", 0.5, 0, 0.3934], ["C", "4e", 0.5, 0.1528, 0.6999]], "relaxed_in": "HSEsol", "starting_structure": "a calculated one from the Materials Project"}, "values": {"bulk_modulus_in_GPa": 178, "shear_modulus_in_GPa": 115, "Young's_modulus_in_GPa": 285}, "notes_on_the_results": {"notes": ["The DFT code strained the relaxed crystal in HSEsol. Its stresses are corrected for a coarse k-mesh by runs of r²SCAN. r²SCAN has next to no gap there, so a second coarse mesh checks that correction.", "Elastic constants in GPa (atoms relaxed under strains of about 2%, x along a and y in the plane of a and b): C₁₁ = 242, C₁₂ = 75.9, C₁₃ = 75.1, C₂₂ = 419, C₂₃ = 176, C₃₃ = 377, C₄₄ = 162, C₅₅ = 99.7, C₆₆ = 95.3.", "A polycrystal, by Hill's mean: bulk modulus 178 GPa, shear modulus 115 GPa, Young's modulus 285 GPa, Poisson's ratio 0.23.", "With 756 k-points on the coarse mesh in place of 729, the bulk and shear moduli are 178 and 115 GPa, and single strains' stiffnesses move by up to 1%.", "Held at HSEsol's lattice and not its own, and with its atoms relaxed, r²SCAN gives a bulk modulus of 190 GPa and a shear modulus of 114 GPa."], "on_the_method": {"caveats": ["With 756 k-points on the coarse mesh in place of 729, the bulk and shear moduli are 178 and 115 GPa, and single strains' stiffnesses move by up to 1%."]}}, "run_times": {"this_calculation": ["r²SCAN relaxation in a fixed cell for the elastic constants, 7 runs (4 atoms, 8,400 k-points): from 69 s (5 steps) to 3.9 min (6 steps) on 16 vCPUs, summing to 18 min.", "HSEsol relaxation in a fixed cell for the elastic constants, 6 runs (4 atoms, 9×9×9 k-mesh): from 3.2 min to 6.5 min (both of those: 4 steps) on 16 vCPUs, summing to 26 min.", "r²SCAN single point for the elastic constants, 12 runs (4 atoms): from 19 s (9×9×9 k-mesh) to 27 s (756 k-points) on 4 vCPUs (Intel Xeon), summing to 4.7 min.", "r²SCAN single point for the elastic constants, 6 runs (4 atoms, 8,400 k-points): 18 to 42 s each on 16 vCPUs, summing to 2.3 min.", "HSEsol single point for the elastic constants, 6 runs (4 atoms, 756 k-points): 64 s to 2.5 min each on 16 vCPUs, summing to 10 min.", "Together these used 16 vCPU-hours."]}}